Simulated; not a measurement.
{"material": "amorphous Zr₆₄Al₁₇Sr₁₄La₅ oxynitride with 38% N", "nominal_atomic_percent": {"Al": 6.88, "La": 2.02, "N": 22.62, "O": 36.9, "Sr": 5.67, "Zr": 25.9}, "how_its_cells_were_made": "The learned potential PET-MAD-S 1.6 cooled 6 melts of about 102 atoms (starting temperature 3800 to 4200 K) at 84 to 93 K/ps, with its pressure corrected to DFT's, to 45% of their starting temperature, and then to 300 K in a few ps. VASP, in r²SCAN+rVV10 without spin, then relaxed each glass's atoms and volume at 0 K. Springs kept the hot anions from pairing. So fast a quench leaves more disorder than a real glass has, and the composition may really crystallise or unmix.", "cell": "Number 3 of 6. One cell's values scatter about the glass's.", "atoms_in_the_cell": {"Al": 7, "La": 2, "N": 23, "O": 38, "Sr": 5, "Zr": 27}, "structure": {"method": "A learned potential's quench, last relaxed in r²SCAN+rVV10 by our DFT code.", "cubic_cell_side_angstrom": 11.275, "positions_angstrom": {"Al": [[9.64, 4.47, 2.59], [6.3, 6.33, 9.9], [10.02, 5.62, 5.65], [10.09, 1.09, 7.15], [8.27, 5.02, 8.31], [6.32, 1.18, 3.77], [0.53, 10.38, 5.97]], "La": [[8.77, 8.92, 7.55], [0.74, 2.64, 4.54]], "N": [[5.8, 2.2, 2.33], [6.35, 4.12, 7.11], [7.65, 0.45, 0.62], [0.09, 1.6, 8.42], [7.08, 5.64, 0.17], [9.45, 10.77, 9.87], [1.41, 8.87, 6.57], [5.07, 3.39, 11.26], [6.18, 1.27, 9.76], [6.4, 7.16, 5.42], [4.79, 5.56, 9.13], [2.68, 9.21, 1.11], [10.08, 11.13, 1.93], [2.38, 3.53, 6.63], [1.68, 0.67, 5.99], [9.58, 2.45, 11.21], [6.2, 1.89, 5.44], [4.94, 7.67, 1.81], [9.45, 7.31, 5.93], [8.33, 1.34, 7.67], [7.76, 3.62, 9.43], [1.76, 6.02, 8.28], [10.47, 10.57, 7.18]], "O": [[8.08, 0.78, 3.63], [3.66, 2.34, 4.39], [3.35, 1.32, 0.67], [2.65, 6.67, 4.33], [4.41, 5.16, 5.53], [2.41, 0.11, 9.08], [0.93, 11.08, 0.16], [2.53, 9.83, 3.7], [2.04, 1.01, 2.99], [10.41, 2.9, 2.82], [7.98, 9.5, 5.16], [4.45, 4.71, 2.69], [9.33, 5.42, 4.01], [9.66, 5.49, 9.49], [8.28, 8.72, 2.7], [1.96, 3.28, 9.65], [10.01, 2.12, 5.7], [4.68, 8.44, 4.18], [1.86, 3.74, 2.25], [3.44, 9.03, 9.65], [6.86, 6.16, 2.89], [8.15, 3.78, 1.87], [5.86, 7.87, 10.63], [3.71, 7.33, 6.85], [4.89, 10.5, 0.61], [2.48, 6.31, 11.23], [8.54, 8.21, 0.0], [7.29, 6.52, 8.4], [4.31, 2.13, 7.9], [0.4, 5.07, 5.53], [9.16, 4.56, 6.84], [6.44, 9.38, 7.39], [11.14, 10.26, 4.28], [0.5, 8.8, 9.35], [5.34, 10.94, 3.73], [0.09, 8.39, 1.85], [10.34, 5.3, 1.2], [4.08, 10.21, 6.01]], "Sr": [[11.23, 4.12, 8.22], [10.77, 7.26, 10.94], [0.76, 2.3, 0.48], [1.42, 6.15, 2.3], [4.92, 10.93, 8.32]], "Zr": [[2.88, 10.79, 11.01], [4.3, 9.54, 2.4], [2.06, 8.1, 8.31], [3.88, 7.81, 11.26], [7.93, 2.66, 6.3], [5.0, 6.42, 3.78], [2.3, 5.49, 6.23], [5.72, 3.2, 9.26], [9.21, 10.37, 3.7], [8.85, 4.38, 11.06], [7.02, 7.44, 1.14], [2.89, 5.03, 9.7], [0.06, 10.87, 9.17], [5.59, 6.09, 7.06], [4.71, 3.13, 6.13], [5.98, 9.38, 5.51], [8.29, 1.4, 9.78], [6.08, 4.22, 1.57], [3.16, 0.36, 4.67], [2.1, 1.82, 7.89], [8.89, 1.7, 1.79], [8.19, 7.31, 4.38], [3.48, 2.65, 2.35], [8.93, 10.16, 0.43], [0.84, 10.11, 2.18], [2.88, 8.47, 5.29], [5.62, 1.18, 0.46]]}}, "density": {"method": "The volume that VASP's r²SCAN+rVV10 gave after the learned potential's quench.", "known_error": "It was 4% from the measured density (root mean square) in 45 oxide glasses and dense films.", "g_per_cm3": 4.98}, "thermal_conductivity": {"method": "Calculated by the harmonic theory of Allen and Feldman, in r²SCAN+rVV10 without spin, by our plane-wave PAW DFT code. That relaxed the cell's atoms again at its volume, to 0.003 eV/Å, and found its force constants by perturbation theory, at 500 eV and Γ. They were interpolated to 4×4×4 wavevectors, with the long-ranged forces of the Born charges. A mode's diffusivity sums its couplings to the others by the heat flux, and we gave that sum's delta function a Gaussian's standard deviation of 1.1 meV, which is four spacings of the lower half of the modes. The modes have Bose–Einstein statistics, and the structure is frozen at every temperature. Anharmonicity, the long free paths of sound waves, any electrons' heat and a film's interfaces are left out.", "known_error": "It usually reads low, and it failed its check on films. For about 55 bulk oxide glasses at room temperature, it gave a median 0.8 of the measured value, and 0.65 to 1.1 for eight in ten. About a quarter of those were measured as diffusivities, which we multiplied by our own heat capacities. For 19 oxide and nitride films the median was 0.8 too, but that range was 0.5 to 1.6, and it predicted the changes between one laboratory's films no better than assuming none. In–Zn and In–Ga–Zn oxides read 0.45 to 0.75, and no oxide of Hf or Zr could be checked. Other temperatures are nearly unchecked, and the cold values can be much lower still, as Si₃N₄'s was at 100 K.", "at_300_k_w_per_m_k": 0.799, "along_x_y_and_z_at_300_k_w_per_m_k": [0.755, 0.808, 0.835], "by_temperature_w_per_m_k": {"100 K": 0.402, "150 K": 0.555, "200 K": 0.665, "250 K": 0.743, "300 K": 0.799, "400 K": 0.869, "500 K": 0.908, "600 K": 0.932}}, "dielectric_response": {"method": "Perturbation theory in r²SCAN+rVV10 by our DFT code, on a shifted 2×2×2 mesh, with the ions' part from the harmonic modes at Γ. One soft mode can dominate that part in a cell.", "known_error": "These weren't themselves checked against measurements. In 356 oxide cells both constants were a median 2% above those of a method in VASP, whose static constant erred by about 25% against measured oxides. That one was 1.6 to 1.8 times too high for five of nine films with much La or Zr, and only 0.4 to 0.6 of the four highest measured constants, those of Nb₂O₅, SrTa₂O₆, LaLuO₃ and a bismuth borate.", "electronic_dielectric_constant": 5.02, "static_dielectric_constant": 19.7, "mean_born_charges_e": {"Al": 2.78, "La": 4.21, "N": -3.05, "O": -2.5, "Sr": 2.71, "Zr": 4.58}}, "run_times": ["r²SCAN+rVV10 relaxation, perturbation theory with a field and Allen–Feldman sums in our DFT code (102 atoms): 581 s on 16 vCPUs (AMD EPYC)."]}